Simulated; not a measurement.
{"material": "amorphous Sb₃₁Ge₇S₅₀Se₁₂", "nominal_atomic_percent": {"Ge": 7.0, "S": 50.0, "Sb": 31.0, "Se": 12.0}, "how_its_cells_were_made": "A learned potential (a NEP) cooled 6 melts of about 100 atoms (starting temperature 1200 K) at 0.7 K/ps, under 0.3 GPa, and another, PET-MAD, annealed them. VASP, in r²SCAN+rVV10 without spin, then relaxed each glass's atoms and volume at 0 K. The melts were cooled under a load, which was chosen to bring six trial glasses near their measured densities. So fast a quench leaves more disorder than a real glass has, and the composition may really crystallise or unmix.", "cell": "Number 5 of 6. One cell's values scatter about the glass's.", "atoms_in_the_cell": {"Ge": 7, "S": 49, "Sb": 30, "Se": 12}, "structure": {"method": "A learned potential's quench, last relaxed in r²SCAN+rVV10 by our DFT code.", "cubic_cell_side_angstrom": 14.117, "positions_angstrom": {"Ge": [[7.98, 13.21, 10.74], [1.11, 3.97, 11.01], [5.86, 7.84, 10.11], [7.78, 0.06, 7.23], [8.64, 10.74, 1.94], [12.5, 2.16, 12.34], [3.81, 4.13, 2.87]], "S": [[13.59, 0.47, 11.44], [5.66, 2.96, 3.24], [5.82, 5.87, 9.17], [5.85, 1.12, 6.87], [6.16, 2.49, 10.22], [3.21, 5.31, 4.63], [1.38, 12.22, 3.74], [5.0, 9.08, 6.5], [13.89, 3.79, 9.22], [8.24, 14.02, 12.81], [6.0, 7.76, 12.31], [1.14, 0.66, 8.17], [4.02, 9.16, 9.96], [8.67, 0.61, 9.23], [5.81, 2.48, 13.82], [13.75, 1.17, 4.06], [1.95, 3.26, 2.06], [11.85, 12.13, 4.81], [7.48, 9.04, 9.18], [12.83, 7.25, 7.64], [10.34, 9.9, 7.44], [12.23, 6.12, 11.08], [12.91, 12.31, 8.83], [0.74, 7.84, 4.67], [0.06, 9.15, 10.54], [10.91, 4.85, 14.04], [1.25, 6.45, 1.51], [11.78, 1.39, 0.18], [11.54, 4.05, 5.96], [7.91, 4.96, 12.25], [2.9, 12.15, 11.38], [13.92, 3.84, 12.84], [1.99, 6.01, 11.05], [10.69, 2.74, 11.19], [7.59, 12.04, 6.67], [7.86, 4.1, 6.78], [8.47, 9.82, 14.03], [1.1, 10.31, 7.51], [3.77, 8.62, 3.33], [9.97, 9.4, 3.17], [10.08, 2.68, 2.81], [3.38, 3.62, 8.13], [6.64, 10.53, 2.91], [9.94, 7.29, 5.74], [5.87, 12.74, 10.42], [3.47, 12.73, 0.58], [9.09, 12.88, 2.15], [3.6, 12.4, 7.01], [9.63, 5.92, 9.22]], "Sb": [[1.19, 2.97, 7.31], [11.21, 7.78, 9.63], [12.96, 0.65, 9.09], [5.65, 8.34, 1.84], [1.7, 11.61, 13.44], [5.76, 10.76, 8.18], [1.75, 0.63, 2.88], [11.9, 8.85, 5.87], [7.79, 6.47, 7.67], [14.03, 13.17, 5.42], [8.14, 8.92, 4.81], [9.22, 3.12, 13.18], [10.65, 9.73, 12.86], [2.94, 10.31, 5.76], [12.08, 3.41, 1.68], [4.85, 13.64, 5.28], [0.07, 7.22, 12.13], [4.75, 9.97, 12.22], [5.53, 4.11, 11.94], [0.91, 5.42, 3.74], [11.41, 13.45, 2.77], [4.52, 13.78, 12.6], [1.45, 8.7, 2.44], [1.0, 8.12, 8.51], [10.57, 12.27, 8.07], [9.83, 4.73, 4.35], [10.12, 6.96, 1.28], [6.71, 4.08, 1.31], [4.0, 1.62, 9.44], [9.94, 3.09, 7.58]], "Se": [[2.73, 2.38, 11.65], [12.07, 8.43, 0.49], [11.82, 12.0, 13.32], [4.59, 5.61, 1.08], [6.62, 12.98, 13.91], [9.48, 1.05, 5.91], [9.6, 11.52, 10.43], [7.04, 6.91, 3.56], [2.65, 9.13, 13.57], [12.83, 11.78, 1.31], [3.09, 1.4, 4.99], [11.74, 6.09, 3.1]]}}, "density": {"method": "The volume that VASP's r²SCAN+rVV10 gave after the learned potential's quench.", "known_error": "It was about 4% under the measured density in 32 chalcogenide glasses and films.", "g_per_cm3": 3.94}, "thermal_conductivity": {"method": "Calculated by the harmonic theory of Allen and Feldman, in r²SCAN+rVV10 without spin, by our plane-wave PAW DFT code. That relaxed the cell's atoms again at its volume, to 0.003 eV/Å, and found its force constants by perturbation theory, at 300 eV and Γ. They were interpolated to 4×4×4 wavevectors, with the long-ranged forces of the Born charges. A mode's diffusivity sums its couplings to the others by the heat flux, and we gave that sum's delta function a Gaussian's standard deviation of 0.48 meV, which is four spacings of the lower half of the modes. The modes have Bose–Einstein statistics, and the structure is frozen at every temperature. Anharmonicity, the long free paths of sound waves, any electrons' heat and a film's interfaces are left out.", "known_error": "It usually reads low, and it failed its check on changes. For about 35 chalcogenide glasses and films at room temperature, it gave a median of about 0.75 of the measured value, and 0.6 to 1.15 for eight in ten. Most bulk selenides read about 0.7, as did Ge₂Sb₂Te₅, the best-measured film, while one laboratory's films and two Te-rich glasses mostly read high. It followed the changes among bulk Ge–Ga–Se glasses, but among like tellurides it did worse than assuming none. Other temperatures are unchecked, and many such glasses soften or crystallise below 600 K.", "cautions": ["Some of these results are doubtful; see the notes after them."], "at_300_k_w_per_m_k": 0.168, "along_x_y_and_z_at_300_k_w_per_m_k": [0.167, 0.184, 0.152], "by_temperature_w_per_m_k": {"100 K": 0.141, "150 K": 0.155, "200 K": 0.162, "250 K": 0.165, "300 K": 0.168, "400 K": 0.17, "500 K": 0.171, "600 K": 0.172}, "notes_on_the_results": {"cautions": ["In this cell, some interpolated modes away from Γ are imaginary, and are left out."]}}, "dielectric_response": {"method": "Perturbation theory in r²SCAN+rVV10 by our DFT code, on one shifted k-point, with the ions' part from the harmonic modes at Γ. One soft mode can dominate that part in a cell.", "known_error": "These weren't checked against measurements, and defect levels in a quenched cell's gap can inflate them. In 99 chalcogenide cells the electronic constant was a median 6% above that of a method in VASP, and the static one 9%.", "electronic_dielectric_constant": 7.01, "static_dielectric_constant": 15.9, "mean_born_charges_e": {"Ge": 2.74, "S": -1.88, "Sb": 2.99, "Se": -1.39}}, "run_times": ["r²SCAN+rVV10 relaxation, perturbation theory with a field and Allen–Feldman sums in our DFT code (98 atoms): 627 s on 16 vCPUs (AMD EPYC)."]}